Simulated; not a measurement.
{"formula": "C8H7KO2S", "space_group": "P2_1/c", "property": "point defect", "of": {"defect": "S vacancy"}, "method": {"name": "DD-RSH-CAM supercell at one k-point, with the atoms held where r²SCAN+rVV10 left them after a search in PBEsol, and corrected for its size", "program": "VASP 6.6.1, with our DFT code for the band gap and the permittivities, and pydefect 0.10.1 for the correction", "known_error": "Seven anion vacancies' levels were 0.2 eV from measured ones on average."}, "notes": ["Charges from +2 to −2 were calculated, in a supercell of 152 atoms whose images lie 10.7 Å apart. There, at one mean-value k-point, away from Γ, VASP relaxed nine defect structures with PBEsol, and then, with r²SCAN+rVV10, the best at each charge that the defect held. A relaxation stops, often at its first step in the second functional, once it is predicted to gain under 4 meV more in the first or 8 meV in the second, and that gain is counted. One that runs out of steps may have up to 50 meV left. The size correction (after Kumagai and Oba) uses a static permittivity of 3.7 to 4.2 by axis.", "VASP then ran DD-RSH-CAM on four of the defect's structures and on the perfect cell, with the atoms held. Those are the states that were stable in r²SCAN or might become so, and the hybrid hasn't tested any other charge. The valence-band top is the perfect cell's highest level, moved by r²SCAN's step from its k-point to the true top, and the gap of 6.1 eV is DD-RSH-CAM's by our DFT code. DD-RSH-CAM's share of exact exchange falls from 100% at short range to 35% at long range, which is the inverse of the crystal's electronic permittivity, and is half way between at 0.4 Å.", "Only the nearest neighbours are listed, so longer bonds may be left out.", "In our tests on nine oxides of Zn, Cd or main-group metals, DD-RSH-CAM's gap was always wider than the measured one, by 0.7 eV on average. So this gap may be too wide, and levels may lie nearer one edge or both than is given.", "The remaining notes are on the crystal's structure and ground state.", "The gap in r²SCAN+rVV10 is typically 20 to 30% too narrow, by our tests."], "caution": "Some of these results are doubtful; see the notes after them.", "values": {"host_band_gap_eV": 6.05, "stable_charges": [2, 1, 0], "further_charges_may_be_stable": true, "transition_levels": [{"charges": "+2/+1", "above_valence_band_eV": 2.15, "below_conduction_band_eV": 3.9}, {"charges": "+1/0", "above_valence_band_eV": 2.55, "below_conduction_band_eV": 3.5}]}, "structure": {"cell": {"a": 14.976, "b": 6.944, "c": 8.187, "beta": 99.66}, "sites": [["K", "4e", 0.0609, 0.1117, 0.3023], ["H", "4e", 0.2411, 0.1126, 0.1519], ["H", "4e", 0.2604, 0.6414, 0.42], ["H", "4e", 0.3334, 0.5395, 0.7331], ["H", "4e", 0.3361, 0.2119, 0.2863], ["H", "4e", 0.4288, 0.6117, 0.4808], ["H", "4e", 0.4285, 0.0721, 0.4807], ["H", "4e", 0.5116, 0.504, 0.2582], ["C", "4e", 0.1495, 0.5791, 0.1306], ["C", "4e", 0.2508, 0.5606, 0.1667], ["C", "4e", 0.2933, 0.0852, 0.2587], ["C", "4e", 0.2983, 0.5967, 0.3246], ["C", "4e", 0.2979, 0.0017, 0.5421], ["C", "4e", 0.3923, 0.5782, 0.3583], ["C", "4e", 0.3918, 0.0221, 0.5756], ["C", "4e", 0.4385, 0.5195, 0.2335], ["O", "4e", 0.1034, 0.0613, 0.6615], ["O", "4e", 0.2465, 0.0426, 0.3929], ["S", "4e", 0.1057, 0.7093, 0.5422]], "relaxed_in": "r²SCAN+rVV10", "starting_structure": "a measured one from the Crystallography Open Database"}, "ground_state": {"method": "r²SCAN+rVV10", "program": "our DFT code", "energy_above_hull_meV_per_atom": 198, "magnetic_order": "none"}, "notes_on_the_results": {"notes": ["A charge of −1 isn't counted, since its last carriers may belong to the host, and stay near the defect only in so small a cell. But it may be a real state of the defect.", "As the Fermi level rises through the gap, the defect's charge seems to go from +2 to +1, then 0, then −1. (+2/+1) lies 2.15 eV above the valence-band top and 3.90 eV below the conduction-band bottom. (+1/0) lies 2.55 eV above the valence-band top and 3.50 eV below the conduction-band bottom. (0/−1) isn't settled, and came out 5.53 eV above the valence-band top and 0.52 eV below the conduction-band bottom.", "Counting from the valence-band top, the study from r²SCAN+rVV10's energies, in HSE06's gap of 4.3 eV, has (+2/+1) at 0.94 eV; (+1/0) at 1.70 eV. That puts (+2/+1) 3.37 eV and (+1/0) 2.61 eV below HSE06's conduction-band bottom.", "At a charge of 0, its nearest C (at first 1.72 Å away) moves about 0.05 Å inwards. At a charge of −1, with one unpaired electron and 73% of the atoms' spin on three C and one O, one O atom nearby moves 1.0 Å towards the site, and then has 1 C at 1.28 Å. At a charge of +1, with one unpaired electron and 66% of the atoms' spin on five C and two O, one O atom nearby moves 1.7 Å, and then has 1 C at 1.25 Å, and one C and one S have formed a bond of 1.82 Å. At a charge of +2, one O atom nearby moves 1.1 Å, and then has 1 C at 1.22 Å, and one C and one S have formed a bond of 1.88 Å.", "At a charge of +2, DD-RSH-CAM leaves a force of 2.1 eV/Å, net of any in the perfect cell, on an atom, so that state might gain up to some tenths of an eV by relaxing.", "The remaining notes are on the crystal's structure and ground state.", "Its volume ends 6% smaller than in the measured structure from which it began. The calculation leaves out thermal and zero-point expansion."]}, "run_times": {"this_property": ["Our DFT code, r²SCAN DFPT permittivity and Born charges with their ground state (76 atoms, 12 k-points, further k-points of its own for the field's response): 49 s on 16 vCPUs (Intel Xeon).", "Our DFT code, RPA@r²SCAN dielectric matrix at one q-point with its ground state (76 atoms, 2 k-points, 3,501 empty bands, 100 eV screening cutoff): 5.7 min on 16 vCPUs (Intel Xeon).", "Our DFT code, DD-RSH-CAM single point (76 atoms, 9 k-points): 3.0 min on 32 vCPUs (Intel Xeon).", "Our DFT code, DD-RSH-CAM's screened stand-in single point with band energies (76 atoms, 9 k-points, bands at 4 k-points): 7.5 min on 32 vCPUs (Intel Xeon).", "Our DFT code, r²SCAN single point, 2 runs (76 atoms): 9 s (12 k-points) and 20 s (48 k-points) on 16 vCPUs (AMD EPYC).", "Our DFT code, r²SCAN single point with band energies, 4 runs (76 atoms): from 10 s (24 k-points, bands at 4 k-points) to 27 s (12 k-points, bands at 44 k-points) on 16 vCPUs, summing to 70 s.", "Our DFT code, HSE06 single point with band energies (76 atoms, 9 k-points, bands at 4 k-points): 2.1 min on 32 vCPUs (AMD EPYC).", "Our DFT code, r²SCAN DFPT Γ-point phonons, permittivity and Born charges with their ground state (76 atoms, 12 k-points, further k-points of its own for the field's response): 3.1 min on 16 vCPUs (AMD EPYC).", "pydefect, finite-size charge corrections, 13 runs: 2 to 6 s each on 4 vCPUs, summing to 33 s.", "Its runs, timed or not, include those on the perfect crystal, and the semilocal search for the defect's structures."]}}